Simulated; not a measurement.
{"formula": "Bi3AsTe6", "space_group": "R3m", "property": "shifts of the vibrations at Γ with pressure", "method": {"name": "harmonic modes at Γ, from force constants by displacements in r²SCAN+rVV10, in cells with 2% less and more volume, with the shape and atoms relaxed", "program": "The DFT code, with our own scripts for the modes and their slopes", "known_error": "In our tests on 14 insulators without moments, half of 62 measured slopes, all under 10 cm⁻¹ per GPa, were met within 0.4, and nine in ten within 1.1."}, "notes": ["A Grüneisen parameter is −d ln ν/d ln V, and a slope is that times the frequency over the bulk modulus, both at zero pressure and 0 K.", "Under 50 cm⁻¹ neither a Grüneisen parameter nor a slope counts as a value, since a small error in the forces can change them much.", "In our tests, two codes' Grüneisen parameters differed by up to 0.15 for lines above 170 cm⁻¹, and mostly by up to 0.4 for those from 90 to 150, and none under 90 was compared. For a line near 90 cm⁻¹ that pressure softens fast, they were −5.9 and −4.4.", "Polar modes are taken at their transverse frequencies.", "The vibrations are calculated without spin–orbit coupling, which can shift them with such heavy atoms.", "The remaining notes are on the crystal's structure and ground state.", "Without spin–orbit coupling, the gap in r²SCAN+rVV10 of a compound of Pb, Bi or Po can be far wider than the real one, as it is in PbTe and Bi₂Te₃.", "With spin–orbit coupling a gap in r²SCAN+rVV10 is usually too narrow, so it needn't be nearer the real one than the gap without."], "caution": "Some of these results are doubtful; see the notes after them.", "structure": {"cell": {"a": 4.304, "c": 62.139}, "sites": [["Bi", "3a", 0, 0, 0], ["Bi", "3a", 0, 0, 0.1056], ["Bi", "3a", 0, 0, 0.506], ["As", "3a", 0, 0, 0.6049], ["Te", "3a", 0, 0, 0.2009], ["Te", "3a", 0, 0, 0.2998], ["Te", "3a", 0, 0, 0.4107], ["Te", "3a", 0, 0, 0.6952], ["Te", "3a", 0, 0, 0.8058], ["Te", "3a", 0, 0, 0.9148]], "relaxed_in": "r²SCAN+rVV10", "starting_structure": "a calculated one, made by putting other elements into a structure from the Materials Project or the Crystallography Open Database and relaxing it with the learned potential PET-OMat"}, "values": {"highest_mode_slope_cm-1_per_GPa": 3.2, "highest_mode_gruneisen_parameter": 0.51, "least_gruneisen_parameter_of_modes_from_50_cm-1": 0.1, "modes": [{"frequency_cm-1": 12, "symmetry": "E", "allowed_in": "Raman and infrared", "gruneisen_parameter": null, "slope_cm-1_per_GPa": null, "kinetic_energy_and_motion": "Bi 45%, Te 37%, As 18%"}, {"frequency_cm-1": 23, "symmetry": "A1", "allowed_in": "Raman and infrared", "gruneisen_parameter": null, "slope_cm-1_per_GPa": null, "kinetic_energy_and_motion": "Te 52%, Bi 42%"}, {"frequency_cm-1": 37, "symmetry": "E", "allowed_in": "Raman and infrared", "gruneisen_parameter": null, "slope_cm-1_per_GPa": null, "kinetic_energy_and_motion": "Bi 66%, Te 31%"}, {"frequency_cm-1": 40, "symmetry": "E", "allowed_in": "Raman and infrared", "gruneisen_parameter": null, "slope_cm-1_per_GPa": null, "kinetic_energy_and_motion": "As 46%, Te 33%, Bi 21%; stretches As–Te"}, {"frequency_cm-1": 52, "symmetry": "E", "allowed_in": "Raman and infrared", "gruneisen_parameter": 4.2, "slope_cm-1_per_GPa": 7.9, "kinetic_energy_and_motion": "Te 57%, Bi 38%; stretches Bi–Te and As–Te"}, {"frequency_cm-1": 58, "symmetry": "A1", "allowed_in": "Raman and infrared", "gruneisen_parameter": 0.7, "slope_cm-1_per_GPa": 1.4, "kinetic_energy_and_motion": "Te 49%, Bi 48%"}, {"frequency_cm-1": 66, "symmetry": "A1", "allowed_in": "Raman and infrared", "gruneisen_parameter": 1.5, "slope_cm-1_per_GPa": 3.6, "kinetic_energy_and_motion": "Te 60%, Bi 27%"}, {"frequency_cm-1": 79, "symmetry": "E", "allowed_in": "Raman and infrared", "gruneisen_parameter": 2.6, "slope_cm-1_per_GPa": 7.3, "kinetic_energy_and_motion": "Te 67%, Bi 30%; stretches Bi–Te"}, {"frequency_cm-1": 103, "symmetry": "E", "allowed_in": "Raman and infrared", "gruneisen_parameter": 0.4, "slope_cm-1_per_GPa": 1.6, "kinetic_energy_and_motion": "Te 96%"}, {"frequency_cm-1": 105, "symmetry": "E", "allowed_in": "Raman and infrared", "gruneisen_parameter": 0.7, "slope_cm-1_per_GPa": 2.6, "kinetic_energy_and_motion": "Te 94%"}, {"frequency_cm-1": 108, "symmetry": "E", "allowed_in": "Raman and infrared", "gruneisen_parameter": 0.5, "slope_cm-1_per_GPa": 2.0, "kinetic_energy_and_motion": "Te 68%, Bi 28%; stretches Bi–Te"}, {"frequency_cm-1": 111, "symmetry": "A1", "allowed_in": "Raman and infrared", "gruneisen_parameter": 0.2, "slope_cm-1_per_GPa": 0.8, "kinetic_energy_and_motion": "Te 95%; stretches Bi–Te"}, {"frequency_cm-1": 113, "symmetry": "E", "allowed_in": "Raman and infrared", "gruneisen_parameter": 1.0, "slope_cm-1_per_GPa": 4.1, "kinetic_energy_and_motion": "Te 66%, Bi 19%"}, {"frequency_cm-1": 119, "symmetry": "A1", "allowed_in": "Raman and infrared", "gruneisen_parameter": 0.6, "slope_cm-1_per_GPa": 2.6, "kinetic_energy_and_motion": "Te 100%; stretches Bi–Te"}, {"frequency_cm-1": 141, "symmetry": "A1", "allowed_in": "Raman and infrared", "gruneisen_parameter": 0.1, "slope_cm-1_per_GPa": 0.6, "kinetic_energy_and_motion": "Te 57%, Bi 41%; stretches Bi–Te"}, {"frequency_cm-1": 149, "symmetry": "A1", "allowed_in": "Raman and infrared", "gruneisen_parameter": 0.4, "slope_cm-1_per_GPa": 2.3, "kinetic_energy_and_motion": "Te 54%, Bi 46%; stretches Bi–Te"}, {"frequency_cm-1": 152, "symmetry": "A1", "allowed_in": "Raman and infrared", "gruneisen_parameter": 0.3, "slope_cm-1_per_GPa": 1.6, "kinetic_energy_and_motion": "Te 53%, Bi 47%; stretches Bi–Te"}, {"frequency_cm-1": 175, "symmetry": "A1", "allowed_in": "Raman and infrared", "gruneisen_parameter": 0.51, "slope_cm-1_per_GPa": 3.2, "kinetic_energy_and_motion": "As 70%, Te 28%; stretches As–Te"}], "bulk_modulus_GPa": 28, "percent_change_of_axes_for_1_percent_of_volume": {"a": 0.16, "c": 0.67}}, "ground_state": {"method": "r²SCAN+rVV10", "program": "dft", "energy_above_hull_meV_per_atom": 21, "magnetic_order": "none"}, "notes_on_the_results": {"notes": ["The lowest frequency is too near zero to tell whether the crystal would distort, since for such a vibration a real one under 20 cm⁻¹ can't be told from an imaginary one.", "In its harmonic spectrum, by frozen waves, a mode at Γ or on the zone's boundary is too soft, beside the calculation's noise, to be sure of its frequency or that it's real."]}, "run_times": {"this_property": ["r²SCAN+rVV10 relaxation in a fixed cell, 7 runs (10 atoms, 169 k-points): from 13 s (3 steps) to 28 s (5 steps) on 16 vCPUs (AMD EPYC), summing to 2.1 min.", "r²SCAN+rVV10 finite-difference Γ-point phonons with their ground state, 4 runs (10 atoms): from 3.0 min (169 k-points) to 4.7 min (484 k-points) on 16 vCPUs, summing to 17 min.", "Together these used 5.0 vCPU-hours."]}}